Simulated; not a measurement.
{"formula": "Mg2Pb", "space_group": "Fm-3m", "property": "the elastic constants, and the bulk, shear and Young's moduli", "method": {"name": "small strains, starting from the crystal as relaxed in vdW-DF2", "program": "VASP 6.6.1", "run_in": "vdW-DF2", "as_run": ["VASP strained the relaxed crystal, in vdW-DF2."], "in_general": "The cell is strained slightly along each independent direction, its atoms are relaxed, and the elastic constants are read from the stresses, in the ground state's own method and magnetic order. The moduli are Hill's means for a dense polycrystal at 0 K. They say how a perfect crystal gives at first, and nothing of when it yields or breaks. Our DFT code, VASP or ABINIT gives the forces and stresses, and our own scripts fit the constants to them. Outside our DFT code they also relax the atoms, and they correct VASP's stress for its cutoff."}, "notes": ["VASP strained the relaxed crystal, in vdW-DF2."], "values": {"bulk_modulus_in_GPa": 26, "shear_modulus_in_GPa": 16, "Young's_modulus_in_GPa": 40}, "structure": {"cell": {"a": 7.085}, "sites": [["Mg", "8c", 0.25, 0.25, 0.25], ["Pb", "4a", 0, 0, 0]], "relaxed_in": "vdW-DF2", "starting_structure": "a measured one from the Crystallography Open Database"}, "notes_on_the_results": {"notes": ["Elastic constants in GPa (atoms relaxed under strains of about 2%): C₁₁ = 42.3, C₁₂ = 17.8, C₄₄ = 19.2.", "A polycrystal, by Hill's mean: bulk modulus 25.9 GPa, shear modulus 16.0 GPa, Young's modulus 39.9 GPa, Poisson's ratio 0.24."]}, "run_times": {"this_calculation": ["The learned potential PET-OMat, finite-difference Hessian to precondition DFT's relaxation, 2 runs (3 atoms): 7 to 8 s each on 4 vCPUs (AMD EPYC).", "VASP, vdW-DF2 relaxation in a fixed cell for the elastic constants, 2 runs (3 atoms, 15×15×15 k-mesh, 2 steps): 3.2 to 8.0 min each on 16 vCPUs.", "Together these used 3.0 vCPU-hours."]}}